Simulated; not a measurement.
{"property": "binding of a point defect to a dislocation", "host": "GaSb", "host_structure": "zinc-blende", "dislocation": "90° Shockley partial", "burgers_vector": "1/6⟨112⟩, 2.50 Å long", "line": "⟨110⟩", "glide_plane": "{111}", "core": "Sb core", "form": "glide set, with the double-period reconstruction", "defect": "Ge in place of Ga", "series": ["Substitutes for Ga, and its vacancy, at the 90° Shockley partial (Sb core; double period) in GaSb, by defect", "Ge in place of Ga at the dislocations of GaSb, by dislocation"], "definition": "The defect's energy in the perfect crystal less that at its best place found at the core, each over the same cell without it, so that a positive value means attraction. The defect is defined by the atoms added and removed, and may take any shape. The main value has the Fermi level at the middle of each method's own gap, and on each side the charge that HSE06 makes stable there, among those found. The cores' own bands keep their filling.", "cell": "A periodic cell of 576 atoms, 17.3 Å long along the line, has two straight dislocations of opposite sign, joined by a ribbon of intrinsic stacking fault. Each lies 21 Å from the nearest other, and the cell was strained to cancel its mean stress, except along the line. The two cores are chemically unlike, and can carry opposite charges, which shifts each one's electrostatic potential. One dislocation takes the defect.", "method": "Plane-wave PAW DFT in our DFT code, at 0 K, with no vibrations or spin–orbit coupling. Every run has a cutoff of 330 eV (the middle of its fade, and below the program's default for many elements), with our DFT code's larger frozen core for Sb, and Gaussian smearing of 0.01 eV. r²SCAN relaxed the structures, at its own lattice. The values in HSE06 and a dielectric-dependent r²SCAN hybrid (6.4% exact exchange, which is 1/ε∞ in r²SCAN) are single points on those. Each supercell's energy follows our DFT code's search for lower electronic states, magnetic ones included. The reference is a perfect supercell of 576 atoms with the same length along the line. Forces are under 0.02 eV/Å, at the k-point (¼, ¼, ¼). Charged cells have Kumagai and Oba's correction, with r²SCAN's static permittivity (a mean of 16.8), and the two cells are aligned by the potential at the atoms farthest from the cores. A charge counts only where our own test finds its carriers bound to the defect, and not spread through the cell or along a core. A carrier that only a hybrid's own relaxation would trap is missed.", "search": "At the core the learned potential PET-MAD made 65 relaxations, from unlike sites and from random leaps. At each charge of the main search another learned potential relaxed 45 starts. DFT relaxed 53 structures: the lowest of those and some sites picked for their strain or bonding, and at other charges its own lowest and some with a bond opened, and some for their likeness to the crystal's best, and some in or beside the form in which the clean core traps a pair of carriers, and some from forms that were found for like defects or in other cells. The perfect crystal was searched likewise, with 6 in DFT.", "known_errors": "This kind of calculation missed its small check against measurements. In Si, r²SCAN binds neutral O 44% and neutral B 90% more strongly than measured, and neutral Au 53% more weakly, though measurements average over sites. A weaker check of sites, mostly against images of nitride alloys, passed with 9 of 10: in eight cases in GaN, AlN and diamond (four from one experiment) r²SCAN puts the solute on the observed side of the core, as its size alone would, and in GaN it picks the dislocation that gathers more Al, but not the one that gathers more Mg. Binding energies in other hosts, and the charge levels, are unchecked. In 15 repeats, a cell with 1.8 times the atoms changed r²SCAN's binding by 0.025 eV (3%) on average, and by up to 0.08 eV (20%) for a charged dopant in GaAs. In 5, a longer line changed it by 0.016 eV (1%) on average. In 29 random cases, two searches from different seeds, one twice as wide and neither with exchanges of atoms, gave main values within 0.05 eV in 25. For a vacancy and an interstitial in SiC they differed by 0.6 and 0.7 eV (19 and 66%). In 6 cases the energy at some charge differed by over 0.1 eV, so the other charges and the levels are less sure. On 67 bindings in 14 semiconductors, r²SCAN in VASP differed by 0.024 eV (2%) on average, and at most by 0.18 eV (43%), for Cu in InP. That leaves out five in which VASP ended in another spin state, and those in which it gave no value. In 58 tests of r²SCAN, PBEsol and RPBE on small cells, these settings gave forces within 0.5% of those at 600 eV with the default cores.", "doubts": ["A charged defect's binding here includes the electrostatic potential of a charged line, which depends on the distance to the other core, and in a real crystal on its screening.", "Some of these results are doubtful; see the notes after them."], "charge": {"at_the_core": -1, "in_the_perfect_crystal": 1}, "binding_energy_eV": {"r²SCAN": 0.52, "HSE06": 0.46, "dielectric-dependent r²SCAN hybrid": 0.53}, "agreement": "All find attraction. They span 0.07 eV, or 14% of their mean size.", "by_charge": {"+1": {"r²SCAN at the core": "4 Sb at 2.63–2.66 Å, 0.0 μB, and metastable, as freeing carriers to a band gains 0.12 eV", "r²SCAN in the perfect crystal": "4 Sb at 2.68 Å, 0.0 μB"}, "0": {"r²SCAN at the core": "4 Sb at 2.64–2.67 Å, 1.0 μB, and metastable, as freeing carriers to a band gains 0.36 eV", "r²SCAN in the perfect crystal": "4 Sb at 2.70 Å, 1.0 μB, and metastable, as freeing carriers to a band gains 0.26 eV"}, "−1": {"r²SCAN at the core": "4 Sb at 2.64–2.73 Å, 0.0 μB", "r²SCAN in the perfect crystal": "3 Sb + 3 Ga at 2.68–3.20 Å, 0.0 μB, and metastable, as freeing carriers to a band gains 0.94 eV"}, "−2": {"r²SCAN at the core": "4 Sb at 2.63–2.73 Å, 1.0 μB, and metastable, as freeing carriers to a band gains 0.11 eV", "r²SCAN in the perfect crystal": "not calculated"}, "−3": {"r²SCAN at the core": "4 Sb at 2.67–2.72 Å, 0.0 μB", "r²SCAN in the perfect crystal": "not calculated"}}, "charge_levels": {"about": "Transitions between the charges that count, in eV above the perfect crystal's valence edge, so with no shallow, hydrogen-like ones. HSE06 has only the charges that r²SCAN makes stable, or nearly so, in or near its gap, at the core or in the crystal. The core's are given only within the window in which the clean core stays neutral, as judged by the clean array's bands and by opening a bond to trap two carriers. Here it's narrowed by a deeper trap, which separate runs found by relaxing a guest's charged form without the guest.", "r²SCAN": {"crystal's_gap": 0.42, "in_the_perfect_crystal": "none found", "window": [0.07, 0.2], "at_the_core": {"−1/−3": 0.14}, "binding_eV_with_the_Fermi_level_at_the_window's_ends": [0.24, 0.62]}, "HSE06": {"crystal's_gap": 0.78, "in_the_perfect_crystal": "none found", "window": [0.1, 0.42], "at_the_core": {"+1/−1": 0.15}, "binding_eV_with_the_Fermi_level_at_the_window's_ends": [-0.02, 0.52]}}, "by_place": {"about": "r²SCAN's binding at each unlike place that it relaxed, with the charge +1 there and in the perfect crystal. It leaves out 2 where the defect didn't hold that charge or the other dislocation changed, which may be lower.", "columns": ["x from the core's middle (Å)", "y", "the clean site's volume (% over the crystal's)", "nearest atoms", "binding (eV)"], "rows": [[11.6, 10.9, 0.1, "4 Sb at 2.68 Å", 0.0, "between the dislocations"], [-2.2, -7.0, -3.6, "4 Sb at 2.63–2.66 Å", -0.02], [3.9, -3.5, -2.2, "4 Sb at 2.64–2.67 Å", -0.05], [4.8, 0.2, -2.4, "4 Sb at 2.64–2.71 Å", -0.1], [-4.2, 0.2, -2.5, "4 Sb at 2.64–2.70 Å", -0.11], [1.1, 0.2, 2.3, "4 Sb at 2.66–2.73 Å", -0.26], [-1.0, 3.7, 5.5, "4 Sb at 2.71–2.75 Å", -0.27], [2.8, 3.6, 6.3, "4 Sb at 2.69–2.81 Å", -0.29]]}, "structures_in_r²SCAN": {"about": "Of the main states. Atoms are given in Å from the guest, with z along the line, and at the core y normal to {111}. The crystal's nearest neighbours are 2.66 Å apart. A Löwdin charge depends on its basis, and suits only a comparison of the two places.", "clean_core": {"period_ang": 8.67, "in_8.67_ang_of_line": {"rings_of_3_4_5_or_7_atoms": {"5": 4, "7": 8}, "atoms_without_their_four_usual_neighbours": {"Sb bonded to 3 Ga and 1 Sb": 4}}, "shortest_and_longest_bonds_ang": {"Ga–Sb": [2.6, 2.78], "Sb–Sb": [2.91, 2.91]}, "least_and_greatest_bond_angle_deg": [95, 134]}, "at_the_core": {"ang_from_the_core's_middle": 4.8, "side": "level with its middle", "clean_site's_Voronoi_volume_percent_over_the_crystal's": 5.1, "clean_site's_neighbours": {"Sb": 4}, "electron's_potential_energy_at_the_clean_site_over_the_far_atoms'_eV": -0.31, "nearest_atoms": "4 Sb at 2.64–2.73 Å", "ang_off_its_site": 0.31, "host_atoms_that_moved_over_0.3_bonds": 4, "Lowdin_charge_e": -0.12, "moment_added_to_the_cell_muB": 0.0, "charge_correction_eV": 0.04, "atoms": ["Ge 0.00 0.00 0.00", "Sb -1.16 -0.85 2.22", "Sb 2.54 -0.84 0.38", "Sb -1.46 -0.87 -2.13", "Sb -0.57 2.66 0.23", "Ga 3.67 0.09 -1.81", "Ga 1.93 3.61 0.26", "Ga -0.92 -3.47 -1.98", "Ga -0.02 -0.01 -4.20", "Ga -0.92 -3.54 2.34", "Ga -2.02 3.37 -1.95", "Ga 0.00 0.10 4.39", "Sb 0.31 -4.41 0.18", "Ga -3.64 0.10 2.59", "Ga 2.76 -3.52 0.28", "Ga 3.71 0.11 2.54", "Sb 3.20 2.73 -1.91", "Ga -1.90 3.59 2.42", "Sb 2.51 -0.87 -3.95"]}, "in_the_perfect_crystal": {"nearest_atoms": "4 Sb at 2.68 Å", "ang_off_its_site": 0.0, "host_atoms_that_moved_over_0.3_bonds": 0, "Lowdin_charge_e": -0.07, "moment_added_to_the_cell_muB": 0.0, "charge_correction_eV": 0.04, "atoms": ["Ge 0.00 0.00 0.00", "Sb 0.00 2.68 0.00", "Sb -2.52 -0.89 0.00", "Sb 1.26 -0.89 2.19", "Sb 1.26 -0.89 -2.19", "Ga -1.27 3.54 -2.20", "Ga 1.24 -3.57 2.15", "Ga 3.78 0.02 2.15", "Ga -3.76 0.02 -2.20", "Ga 3.78 0.02 -2.15", "Ga 1.24 -3.57 -2.15", "Ga -1.27 3.54 2.20", "Ga -3.76 0.02 2.20", "Ga -2.49 -3.57 0.00", "Ga 2.54 3.54 0.00", "Ga -0.02 0.02 -4.35", "Ga -0.02 0.02 4.35"]}}, "notes_on_the_results": {"doubts": ["Atoms over two bonds from the defect moved by up to 1.6 Å, so the core has shifted or been rebuilt, and the value holds for one defect in each 17 Å of line.", "In r²SCAN the clean cell would itself take up charge at that Fermi level, so the neutral line isn't the true reference there.", "Our DFT code warned of gap_may_close in HSE06 and the dielectric-dependent r²SCAN hybrid.", "At the charge −2 or −3 the core has rebonded along the cell's whole length, and holds the added electrons in a band of its own, so the values that rest on that state are those of a row of such defects."]}, "run_times": ["r²SCAN relaxation of the host alone in the dipole's cell, with a search for lower electronic states, in our DFT code (576 atoms): 64 s on one H100.", "a search of a defect's sites and shapes, with the learned potential PET-MAD, 2 runs (576 atoms): 222 to 267 s each on 16 vCPUs (AMD EPYC 9755).", "r²SCAN relaxation of the defect in the dipole's cell, with a search for lower electronic states, in our DFT code, 53 runs (576 atoms): 60 to 213 s each on one H100.", "relaxations with a learned potential, and not DFT, 8 runs (576 atoms): 5 to 18 s each on one shared H100.", "r²SCAN relaxation of the host after the guest has left, in the dipole's cell, with a search for lower electronic states, in our DFT code, 6 runs (576 atoms): 76 to 117 s each on one H100.", "HSE06 single point of the defect in the dipole's cell, with a search for lower electronic states, in our DFT code, 3 runs (576 atoms): 135 to 145 s each on one H100.", "HSE06 single point of the host alone in the dipole's cell, with a search for lower electronic states, in our DFT code (576 atoms): 132 s on one H100.", "r²SCAN relaxation of carriers that the clean core traps, in the dipole's cell, with a search for lower electronic states, in our DFT code, 2 runs (576 atoms): 67 to 74 s each on one H100.", "HSE06 single point of carriers that the clean core traps, in the dipole's cell, with a search for lower electronic states, in our DFT code (576 atoms): 142 s on one H100.", "dielectric-dependent r²SCAN hybrid single point of the defect in the dipole's cell, with a search for lower electronic states, in our DFT code (576 atoms): 176 s on one H100.", "dielectric-dependent r²SCAN hybrid single point of the host alone in the dipole's cell, with a search for lower electronic states, in our DFT code (576 atoms): 180 s on one H100.", "r²SCAN relaxation of the host alone in the perfect supercell, with a search for lower electronic states, in our DFT code (576 atoms): 57 s on one H100.", "r²SCAN relaxation of the defect in the perfect supercell, with a search for lower electronic states, in our DFT code, 6 runs (576 atoms): 61 to 194 s each on one H100.", "HSE06 single point of the defect in the perfect supercell, with a search for lower electronic states, in our DFT code, 2 runs (576 atoms): 143 to 187 s each on one H100.", "HSE06 single point of the host alone in the perfect supercell, with a search for lower electronic states, in our DFT code (576 atoms): 136 s on one H100.", "dielectric-dependent r²SCAN hybrid single point of the defect in the perfect supercell, with a search for lower electronic states, in our DFT code (576 atoms): 169 s on one H100.", "dielectric-dependent r²SCAN hybrid single point of the host alone in the perfect supercell, with a search for lower electronic states, in our DFT code (576 atoms): 161 s on one H100."]}